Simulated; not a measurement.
{"film": "amorphous In₂O₃", "defect": "one N in place of an O", "series": "N atoms in place of O in amorphous In₂O₃, from site to site", "method": "Plane-wave PAW DFT in our DFT code, at the one k-point (¼, ¼, ¼) and at the film's own fixed lattice. r²SCAN found the structures, with the middle of a smooth cutoff at 330 eV in the searches and then at 540 eV. HSE06, DD-PBE0 and HISS are single points at those structures, at 510 eV. DD-PBE0 has 1/ε∞ = 0.243 of exact exchange, by the film's calculated ε∞, and HISS is a double range-separated hybrid. An even number of electrons was relaxed without spin, and then tested for a lower magnetic state in r²SCAN, but not in the hybrids. \"HSE06, relaxed\" is no single point, but has each structure converged again in HSE06. At each charge DFT relaxed starting structures about the site. Where a first round of those gave a form of the wanted sort, with an even number of electrons, a learned potential proposed more. The lowest form of that sort was taken, which needn't be the lowest in the cell. Where hops were searched, it then settled, step by step, into any lower minimum that it reaches with its charge kept, either over less than 0.2 eV or, if that minimum is no hop away, by a way no higher than its lowest hop. The film wasn't annealed about it. At −1 it's the ion N³⁻ at the chosen O's site, or within 2.5 Å of it. At 0 that N has one hole, and at +1 it's bonded to a neighbouring O, wherever the two then lie. A lone N with two holes, or one that is bonded to several O, wasn't searched. A single hole counts as trapped if two atoms have at least 0.45 of its spin in r²SCAN, by Hirshfeld's moments. r²SCAN tends to spread a hole, and to distort the film too little about it. It may find none where a hybrid would, and the hybrids' single points may bind one too weakly. That, or a missed form, would make the correlation energy U too low. A formation energy has the Fermi level at the same method's conduction edge, counts N from ½N₂ and O from ½O₂ at rest, and has Kumagai and Oba's correction for a charge's images. A level (q/q′) is the Fermi level at which those charges' lowest forms tie. Unless they say otherwise, levels are counted from the same method's conduction edge in the perfect cell, with its atoms at rest, so a positive one is in the band. The valence edge is that cell's highest filled level, and a level under it means that the holes would rather be in the band. Two charges' forms may lie at different places, and what is calculated from both then includes the energy of that move. The edges are from a 2×2×2 mesh through Γ. Electrons that spread over more than a quarter of the atoms are the band's, and give no value. Atoms' charges and spins, lengths and harmonic wavenumbers are r²SCAN's, the last with all but the defect's own atoms held. A free energy adds the ideal gases, those atoms' modes and an O₂'s spin states, less the chosen O's three modes for each O of the film that those atoms include or replace, and no other change in the film's vibrations or edges. To see whether the glass itself had relaxed, each of r²SCAN's forms was undone and relaxed, which can miss a gain. A form one hop away wasn't, and may include one. It's the end of a hop that was recorded, and others may end lower. In, Ga and Zn count as bonded to O, F or N within 2.65, 2.35 and 2.5 Å, and to Cl within 0.35 more. Two anions are bonded within 2.1 Å, or 2.3 with Cl. A metal's count of O leaves out an added O₂. Its bond to O is broken or made if it passes that length by 0.15 Å on both sides. Coordinates are in Å from the middle of the defect's anions, or from the O that has most of a lone hole, as are a form's distances to the chosen site and to other forms. The film's change leaves out any atom that is added or taken out, with its bonds.", "film's_making": "The film is modelled by 7 cubic, periodic and stoichiometric cells of 180 atoms, with no surface and no hydrogen of their own. A learned potential cooled each from a melt, at 30 K/ps from 1,900 to 700 K, at no pressure. Most compositions were cooled more slowly, but those like this one then tend to crystallise. 5 more of this film's cells were dropped for beginning to crystallise. r²SCAN relaxed the cells to zero pressure, though a cube keeps a shear stress of about 1 GPa, and aged them: it put a vacancy (neutral, and +2) or a proton at each O, or a hydride beside each metal atom, relaxed, undid that and relaxed again, and kept any form that was over 0.04 eV lower with no O–O or metal–metal bond. A wider search can still find lower ones. A sputtered or ALD film isn't made so, and its structure may differ.", "known_errors": "At 30 sites of ten such defects in three compositions, r²SCAN's search was repeated with up to twice the starts and other random shakes. Of their 55 forms, 51 kept their energy within 0.05 eV. The other four differed by 0.3 to 0.5 eV (20 to 35% of r²SCAN's mean gap), two each way, so a search can miss a lower form. In cells four times as large, relaxed again in r²SCAN at the lower cutoff and with no new search, 55 formation energies moved by 0.13 eV, and 39 levels by 0.12 (root mean squares; both about 9% of that gap). Those of charged added O, of two holes and of two trapped electrons moved by up to 0.5. At the same structures, 16 r²SCAN levels differed in VASP by 0.04 eV, and 47 formation energies by 0.08 (root mean squares; 3 and 6% of that gap). From each method's conduction edge, 27 two-electron levels of added O, and of N, F or Cl in an O's place, lay on average 0.60 eV higher in r²SCAN than in the RPA with G₀W₀'s edge, and 0.42 higher in HSE06 (20 and 14% of G₀W₀'s gap). DD-PBE0's and HISS's differed from the RPA's by 2 and 4% of it (root mean squares).", "lab_check": "No energy or level of this defect in an amorphous film was compared with a measurement, so those and their trends with composition are unchecked. In crystals, the enthalpies of making Zn₃N₂, GaN and InN from their metals' oxides and N₂, with O₂ given off, were compared with measured ones, at 298 K and with r²SCAN's harmonic modes. HSE06's were 8% too low (0.39 eV for each N; a root mean square), which misses our bar of 0.2 eV, DD-PBE0's 8%, r²SCAN's 6% and HISS's 3%. HSE06's changes between metals were off by 22% of the measured changes, within our bar of 50%. In crystalline ZnO, the (0/−1) level's depth under the conduction edge was compared with a measured optical threshold. HSE06's was 45% too shallow (0.95 eV), which misses our bar of 0.3 eV, r²SCAN's 72%, DD-PBE0's 30% and HISS's 27%, though a threshold can overstate a level's depth. There HSE06 puts most of the neutral form's hole on N, as is observed. The level's change between oxides is unchecked. HSE06's gap of amorphous InGaZnO₄ is 21% under measured ones, and DD-PBE0's and HISS's are 8 to 9% over.", "cell": {"atoms": "In72 O108", "side_Å": 13.43, "film's_density_g/cm³": 6.77}, "site": "cell 5, site 174 (In3), an O that was chosen at random, apart from its cell's others", "that_O_in_the_perfect_film": {"its_metals_(and_how_many_O_each_has)": "In at 2.09 Å (5 O), In at 2.14 Å (6 O), In at 2.17 Å (6 O)", "Bader_charge_e": -1.28, "electron's_potential_energy_over_the_mean_at_O_eV": 0.28, "atoms_within_3.5_Å_of_it_xyz": "O 0.00 0.00 0.00; In 0.58 -1.92 0.58; In -1.13 0.24 -1.80; In 1.73 1.29 -0.24; O 0.36 1.97 -1.77; O -1.77 1.61 1.58; O -0.68 -2.65 -1.15; O 0.65 -1.23 2.69; O 2.11 -2.15 -0.84; O 3.00 0.05 1.01; In -0.97 3.01 0.12; In -0.78 0.59 3.03; O 1.03 3.01 0.84; O 0.27 -0.54 -3.28; O -3.07 -0.61 -1.30; O -2.50 2.12 -1.05; In -3.34 0.71 0.48"}, "cell's_gap_eV": {"r²SCAN": 1.09, "HSE06": 1.99, "DD-PBE0": 2.61, "HISS": 2.88, "HSE06, relaxed": 2.06}, "calculated_static_permittivity_in_the_correction": 15.9, "charges": [{"charge": "+1", "starting_structures": "33", "it_is": "N bonded to an O", "bonds": ["O–N at 1.525 Å"], "its_anions": [{"atom": "O", "its_metals_(and_how_many_O_each_has)": "In at 2.12 Å (5 O), In at 2.31 Å (6 O), In at 2.46 Å (6 O)", "Bader_charge_e": -0.9}, {"atom": "N", "its_metals_(and_how_many_O_each_has)": "In at 2.18 Å (4 O), In at 2.21 Å (5 O), In at 2.31 Å (5 O)", "Bader_charge_e": -0.85}], "from_the_chosen_site_Å": 1.06, "film's_change": {"furthest_move": "O by 1.08 Å", "move_over_0.5_Å": "1 O"}, "atoms_within_3.5_Å_xyz": "O -0.47 0.39 0.46; N 0.47 -0.39 -0.46; In -0.02 0.06 2.51; In -0.48 -0.25 -2.45; In 1.12 -2.41 0.03; In -0.21 2.58 -0.62; In 2.41 0.82 -0.81; In -2.68 0.16 -0.18; O -1.85 1.67 -1.57; O 1.02 1.55 -2.35; O 1.71 2.56 0.25; O 1.37 -1.75 2.14; O -2.43 -1.10 -1.97", "its_own_atoms'_wavenumbers_cm⁻¹": [764, 586, 486, 436, 295, 276], "highest_filled_Kohn–Sham_level,_where_it's_over_the_valence_edge_and_lies_at_the_defect,_from_the_conduction_edge_eV": {"r²SCAN": -0.87, "HSE06": -1.72, "DD-PBE0": -2.35, "HISS": -2.6, "HSE06, relaxed": -1.8}, "formation_energy_eV": {"r²SCAN": 4.05, "HSE06": 4.1, "DD-PBE0": 4.38, "HISS": 4.76, "HSE06, relaxed": 4.17}, "of_which_the_images'_correction_in_r²SCAN_eV": 0.09, "to_add_for_a_free_energy_eV": {"against": "1 bar of N₂ and 0.2 bar of O₂", "100 °C": -0.05}}, {"charge": "0", "starting_structures": "7, of which 1 shared their charge with a band, or had no bond to hold it", "its_anions": [{"atom": "N", "its_metals_(and_how_many_O_each_has)": "In at 2.09 Å (3 O), In at 2.16 Å (5 O), In at 2.21 Å (5 O)", "Bader_charge_e": -1.1, "spin": 0.78}], "atoms_with_at_least_0.1_of_the_hole's_spin": [{"atom": "N", "its_metals_(and_how_many_O_each_has)": "In at 2.09 Å (3 O), In at 2.16 Å (5 O), In at 2.21 Å (5 O)", "Bader_charge_e": -1.1, "spin": 0.78, "is_the_defect's_own_atom": true}, {"atom": "O", "its_metals_(and_how_many_O_each_has)": "In at 2.02 Å (5 O), In at 2.11 Å (6 O), In at 2.18 Å (6 O)", "Bader_charge_e": -1.23, "spin": 0.1, "from_the_first_Å": 2.58, "is_the_defect's_own_atom": false}], "from_the_chosen_site_Å": 0.21, "film's_change": {"furthest_move": "O by 0.50 Å", "bonds_made": "1 In–O"}, "atoms_within_3.5_Å_xyz": "N 0.00 0.00 0.00; In 0.61 -1.81 0.85; In -1.24 0.47 -1.71; In 1.67 1.45 -0.09; O -1.55 1.47 1.44; O 0.29 2.18 -1.63; O 2.01 -2.01 -0.72; O 2.96 0.18 1.18; O 0.68 -1.13 2.91; O 0.19 -0.35 -3.17; O -0.85 -2.86 -1.29; In -1.00 3.19 0.21; O -3.16 -0.45 -1.18; O 2.78 0.70 -1.83; In -0.85 0.78 3.21; In 0.84 -2.32 -2.44", "formation_energy_eV": {"r²SCAN": 4.36, "HSE06": 4.35, "DD-PBE0": 4.36, "HISS": 4.38, "HSE06, relaxed": 4.38}}, {"charge": "−1", "starting_structures": "25", "it_is": "a nitride ion", "its_anions": [{"atom": "N", "its_metals_(and_how_many_O_each_has)": "In at 2.13 Å (4 O), In at 2.24 Å (5 O), In at 2.26 Å (5 O), In at 2.31 Å (4 O)", "Bader_charge_e": -1.51}], "from_the_chosen_site_Å": 0.47, "film's_change": {"furthest_move": "O by 0.50 Å", "bonds_broken": "1 In–O", "bonds_made": "1 In–O"}, "atoms_within_3.5_Å_xyz": "N 0.00 0.00 0.00; In 0.79 -1.96 0.21; In 1.78 1.25 -0.56; In -0.94 -0.17 -2.04; In -0.60 0.41 2.19; O -1.84 1.80 1.21; O 0.43 1.90 -2.15; O -0.60 -2.48 -1.64; O 1.07 -1.61 2.37; In -0.89 3.00 -0.40; O 3.18 0.01 0.62; O 1.11 3.12 0.34; In -3.25 0.75 -0.02; O 2.25 -2.19 -1.29; O 1.15 1.38 2.91", "its_own_atoms'_wavenumbers_cm⁻¹": [535, 460, 416], "highest_filled_Kohn–Sham_level,_where_it's_over_the_valence_edge_and_lies_at_the_defect,_from_the_conduction_edge_eV": {"r²SCAN": -0.66, "HSE06": -1.45, "DD-PBE0": -2.07, "HISS": -2.24}, "formation_energy_eV": {"r²SCAN": 4.54, "HSE06": 4.39, "DD-PBE0": 4.13, "HISS": 4.29}, "of_which_the_images'_correction_in_r²SCAN_eV": 0.08, "to_add_for_a_free_energy_eV": {"against": "1 bar of N₂ and 0.2 bar of O₂", "100 °C": -0.06}}], "between_the_charges'_forms_in_r²SCAN_Å": {"+1 and 0": 1.2, "+1 and −1": 0.8, "0 and −1": 0.6}, "levels_from_the_conduction_edge_eV": {"(+1/−1)": {"r²SCAN": 0.25, "HSE06": 0.15, "DD-PBE0": -0.13, "HISS": -0.24}, "(+1/0)": {"r²SCAN": 0.32, "HSE06": 0.25, "DD-PBE0": -0.03, "HISS": -0.38, "HSE06, relaxed": 0.21}, "(0/−1)": {"r²SCAN": 0.17, "HSE06": 0.04, "DD-PBE0": -0.23, "HISS": -0.1}}, "those_levels_over_the_valence_edge_eV": {"(+1/−1)": {"r²SCAN": 1.34, "HSE06": 2.13, "DD-PBE0": 2.48, "HISS": 2.65}, "(+1/0)": {"r²SCAN": 1.41, "HSE06": 2.24, "DD-PBE0": 2.58, "HISS": 2.5, "HSE06, relaxed": 2.28}, "(0/−1)": {"r²SCAN": 1.26, "HSE06": 2.03, "DD-PBE0": 2.37, "HISS": 2.79}}, "correlation_energy_U,_the_second_electron's_level_less_the_first's_eV": {"r²SCAN": -0.15, "HSE06": -0.21, "DD-PBE0": -0.21, "HISS": 0.28}, "stablest_of_these_charges_at_the_conduction_edge,_before_any_hop": {"r²SCAN": "+1", "HSE06": "+1", "DD-PBE0": "−1", "HISS": "−1"}, "those_methods_agree_on_it": false, "formation_energy_of_this_site's_bare_vacancy,_before_any_settling_elsewhere,_by_charge_eV": {"+2": {"r²SCAN": 1.22, "HSE06": 1.17, "DD-PBE0": 1.74, "HISS": 2.16, "HSE06, relaxed": 1.3}}, "energy_of_filling_it_from_½N₂,_with_electrons_at_the_conduction_edge_eV": {"from charge +2 to −1": {"r²SCAN": 3.31, "HSE06": 3.22, "DD-PBE0": 2.39, "HISS": 2.13}}, "notes": ["At charge −1, relaxing in HSE06 led to another structure, with a move of 0.7 Å, so that has no value."], "note_on_the_runs": "A run of rough relaxations has up to four, with the time of all and the steps of the longest.", "run_times": ["rough r²SCAN relaxations of a search, in our DFT code, 26 runs (180 atoms): 117 to 1,405 s each on 4 vCPUs (AMD EPYC, Intel Xeon).", "relaxations with a learned potential, and not DFT, 2 runs (180 atoms): 5 to 12 s each on one shared H100.", "r²SCAN relaxation and single point, in our DFT code, 3 runs (180 atoms): 255 to 428 s each on 8 vCPUs (AMD EPYC).", "single points in HSE06, DD-PBE0, HISS, with the search for lower states, in our DFT code, 3 runs (180 atoms): 52 to 135 s each on one H100.", "HSE06 relaxation and single point, in our DFT code, 3 runs (180 atoms): 30 to 44 s each on one H100.", "r²SCAN force constants by finite differences, in our DFT code, 3 runs (180 atoms): 316 to 699 s each on 8 vCPUs (AMD EPYC, Intel Xeon).", "the molecule N₂ in each method, with its modes, in our DFT code (2 atoms): 178 s on 8 vCPUs (Intel Xeon).", "the molecule O₂ in each method, in our DFT code (2 atoms): 53 s on one H200.", "rough r²SCAN relaxations of a search, in our DFT code (180 atoms): 38 s on 8 vCPUs (AMD EPYC).", "r²SCAN relaxation and single point, in our DFT code (180 atoms): 15 s on one H200.", "single points in HSE06, DD-PBE0, HISS, with the search for lower states, in our DFT code (180 atoms): 36 s on one H200.", "HSE06 relaxation and single point, in our DFT code (180 atoms): 24 s on one H200.", "single points in r²SCAN, HSE06, DD-PBE0, HISS, with the search for lower states, in our DFT code (180 atoms): 147 s on one H200.", "single points in HSE06, with the search for lower states, in our DFT code (180 atoms): 46 s on one H200."]}